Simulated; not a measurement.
{"formula": "MgPd12Ga3", "space_group": "P4/mmm", "property": "optical response and colour of a metal", "method": {"name": "r²SCAN", "program": "dft", "known_error": "In our tests on 21 metals, its reflectance near 633 nm missed the measured one by 4 percentage points in the median, but by 19 to 28 in copper, TiN and AuAl₂, and in an earlier test by 38 in VN."}, "notes": ["The spectrum is that of independent particles, without local fields or spin–orbit coupling. The free electrons' damping isn't calculated, but taken as 0.1 eV. The transitions between bands are smeared by 0.1 eV, and their lifetimes, which would smooth peaks and dips, are left out.", "A reflectance is a flat surface's at normal incidence, and the colour is that of its mirror reflection in daylight. They and ε are means over polarisations. The film is free-standing and has that mean ε, and the sunlight is AM1.5G. The sphere is far smaller than the wavelength, and a value for a range is a mean over photon energy.", "The lowest plasmon is taken as the first energy at which ε₁ rises through zero with an ε₂ under 2, or under 5 if that zero is sharp."], "values": {"unscreened_plasma_energy_of_free_electrons_eV": 4.32, "least_unscreened_plasma_energy_over_polarisations_eV": 3.84, "polarisation_of_plasmon_and_onset": "across c", "lowest_plasmon_eV": null, "interband_onset_eV": null, "reflectance_percent": {"450 nm": 62, "550 nm": 64, "633 nm": 60, "650 nm": 60}, "permittivity_at_633_nm": {"ε1": -2.4, "ε2": 28}, "interband_ε2": {"0.5 eV": 68, "0.75 eV": 50, "1 eV": 34, "1.25 eV": 25, "1.5 eV": 22, "2 eV": 27, "3 eV": 12, "5 eV": 5.5}, "plasmonic_quality_−ε1/ε2_at_633_nm": 0.09, "colour_CIELAB": {"L*": 84, "a*": -3, "b*": 1, "C*": 3}, "sunlight_absorbed_by_an_opaque_piece_percent": 36, "daylight_through_a_10_nm_film_percent": 16, "width_of_hyperbolic_range_eV": 0.0, "absorption_of_a_small_sphere_in_water_um2_per_um3": {"400 to 700 nm": 14, "700 to 1350 nm": 5.1}, "mean_interband_ε2_from_800_to_2500_nm": 38}, "structure": {"cell": {"a": 3.909, "c": 15.48}, "sites": [["Mg", "1a", 0, 0, 0], ["Pd", "1c", 0.5, 0.5, 0], ["Pd", "1d", 0.5, 0.5, 0.5], ["Pd", "2h", 0.5, 0.5, 0.252], ["Pd", "4i", 0, 0.5, 0.1291], ["Pd", "4i", 0, 0.5, 0.3758], ["Ga", "1b", 0, 0, 0.5], ["Ga", "2g", 0, 0, 0.252]], "relaxed_in": "r²SCAN", "starting_structure": "a calculated one from the Alexandria database"}, "ground_state": {"method": "r²SCAN", "program": "dft", "energy_above_hull_meV_per_atom": 51, "magnetic_order": "none"}, "notes_on_the_results": {"notes": ["The free electrons' plasma energy is 4.32 eV (4.5 across c and 3.8 along c). The plasmon is given for light polarised across c, where the crystal conducts best. That polarisation's ε₁ first rises through zero at 1.45 eV, but with an ε₂ of 22 that is too damped to count as a plasmon. That polarisation has no plasmon up to 24 eV.", "Up to 8 eV, the mean ε₂ of the transitions between bands has a local peak of 29 at 1.8 eV. For light polarised across c, the ε₂ of the transitions between bands is already over 1 at 0.3 eV, the lowest energy that is looked at, so no onset is given.", "The absorption of a small sphere of it in water has no strong, clear peak between 0.5 and 5 eV, but rises to 93 μm² per μm³ by 5 eV. The sphere's plasmon needs ε₁ near −3.5 and a small ε₂.", "From 1.46 eV to 1.60 eV, ε₁ is negative for one polarisation and positive for another, and that is the widest of several such stretches. But to count as hyperbolic it has to be larger in size than ε₂ in both, and no such range is 0.05 eV wide. Within that stretch it comes nearest at 1.52 eV, where ε is 3.0 + 23i across c and −2.5 + 22i along c."]}, "run_times": {"this_property": ["r²SCAN single point with independent-particle optics (16 atoms, 256 k-points, 128-point k-mesh for the optics, 268 bands, k·p interpolation between the k-points): 4.2 min on 4 vCPUs (Intel Xeon)."]}}